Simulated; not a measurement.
{"formula": "Ca5LaIn6", "space_group": "Cmmm", "property": "Bader charges", "method": {"name": "r²SCAN, with Bader's analysis of the density", "program": "our DFT code", "known_error": "In our tests on over 100 crystals, our DFT code's and VASP's mean charges of an element differed by 0.01 e in the median, and by about 0.3 e at most, in perchlorates, where our DFT code's match a calculation with all the electrons."}, "notes": ["A Bader charge is not an oxidation state: in a salt it's usually smaller, and in an alloy it also counts how the atoms share the space.", "Our own script averages the atoms' charges, and gives any maximum of the density on a bond between two like atoms of a non-metal or metalloid to those atoms.", "Electrons between the atoms, as in an electride, count as an atom's unless the density has a maximum there."], "values": {"mean_charges_e": {"Ca": 1.31, "La": 1.21, "In": -1.29}, "mean_basin_volumes_Å3": {"Ca": 15.6, "La": 26.5, "In": 40.1}}, "structure": {"cell": {"a": 5.481, "b": 16.457, "c": 7.659}, "sites": [["Ca", "2a", 0, 0, 0], ["Ca", "4i", 0, 0.3346, 0], ["Ca", "4j", 0, 0.3305, 0.5], ["La", "2d", 0, 0, 0.5], ["In", "4l", 0, 0.5, 0.2421], ["In", "8n", 0, 0.1683, 0.2406]], "relaxed_in": "r²SCAN", "starting_structure": "a calculated one from the Alexandria database"}, "ground_state": {"method": "r²SCAN", "program": "our DFT code", "energy_above_hull_meV_per_atom": 6, "magnetic_order": "none"}, "run_times": {"this_property": ["Our DFT code, r²SCAN single point with Bader charges (12 atoms, 270 k-points): 15 s on 16 vCPUs (AMD EPYC)."]}}